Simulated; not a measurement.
{"formula": "LuNi2Ge2", "space_group": "I4/mmm", "property": "electric field gradients and quadrupole couplings", "method": {"name": "r²SCAN", "program": "our DFT code", "known_error": "In our tests on 74 crystals, 83 quadrupole couplings of various elements lay typically 10% from the measured ones, and within 25% four times in five, though small ones can be far off."}, "notes": ["The gradients are for atoms at rest. Vzz is the tensor's principal value of largest size. A coupling is the size of eQVzz/h, for the isotope's tabulated quadrupole moment Q (Stone, IAEA, INDC(NDS)-0833, 2021).", "Spin–orbit coupling is left out, which can move the gradients at and beside Lu. In our tests it moved some heavy elements' by next to nothing, and Bi's in Bi₂Se₃ by over half.", "The gradient at Ni is less sure than the known error says. In our repeats of gradients over 0.3 × 10²¹ V/m² that passed our other checks, our DFT code's and VASP's sizes differed by over a quarter at 17 of 48 sites of Ni and 12 of 44 of Ir, against 4% of all others."], "caution": "Some of these results are doubtful; see the notes after them.", "structure": {"cell": {"a": 3.99, "c": 9.678}, "sites": [["Lu", "2a", 0, 0, 0], ["Ni", "4d", 0, 0.5, 0.25], ["Ge", "4e", 0, 0, 0.3727]], "relaxed_in": "r²SCAN", "starting_structure": "a calculated one from the Materials Project"}, "values": {"sites": {"Lu": {"Vzz_1e21_V_per_m2": -3.23, "asymmetry": 0.0, "isotope": "175Lu", "quadrupole_coupling_size_MHz": 273, "highest_NQR_line_MHz": 58.5}, "Ni": {"Vzz_1e21_V_per_m2": 0.79, "asymmetry": 0.0, "isotope": "61Ni", "quadrupole_coupling_size_MHz": 3.11, "highest_NQR_line_MHz": 1.55}, "Ge": {"Vzz_1e21_V_per_m2": 6.56, "asymmetry": 0.0, "Vzz_axis": "along c (towards a neighbouring Ge)", "isotope": "73Ge", "quadrupole_coupling_size_MHz": 31.1, "highest_NQR_line_MHz": 5.18}}}, "ground_state": {"method": "r²SCAN", "program": "our DFT code", "energy_above_hull_meV_per_atom": 0, "magnetic_order": "none"}, "notes_on_the_results": {"notes": ["By Löwdin's projections, Ge's p orbital along the axis of Vzz holds 0.95 electrons, and the two across it 1.13 each on average. These counts move charge from anions to cations, so they compare only between sites with like neighbours, and to about 0.03 electron. In our tests an imbalance of under 0.2 electron followed the gradient poorly.", "At Lu and Ni, a coarser mesh of k-points may change the gradient by up to a quarter, or by 0.04 × 10²¹ V/m² where it is small."]}, "run_times": {"this_property": ["Our DFT code, r²SCAN single point with electric field gradients, 2 runs (5 atoms): 19 s (3,087 k-points) and 30 s (5,400 k-points) on 4 vCPUs (AMD EPYC).", "Our DFT code, r²SCAN single point (5 atoms, 1,125 k-points): 12 s on 4 vCPUs (AMD EPYC).", "Together these used 4.1 vCPU-minutes."]}}